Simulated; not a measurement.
{"formula": "Ca3Al2N4", "space_group": "C2/c", "property": "band gap", "method": {"name": "HSE06, without phonons or spin–orbit coupling, but for the values that name the coupling", "program": "dft", "known_error": "In our tests on 150 semiconductors to which it gave 1 to 4 eV, HSE06 missed the measured gap by 0.3 eV on average, and was up to about 1 eV too narrow in ionic ones."}, "structure": {"cell": {"a": 10.553, "b": 8.231, "c": 5.494, "beta": 92.14}, "sites": [["Ca", "4e", 0, 0.1012, 0.25], ["Ca", "8f", 0.1156, 0.3619, 0.5458], ["Al", "8f", 0.2048, 0.1187, 0.912], ["N", "8f", 0.1221, 0.319, 0.0194], ["N", "8f", 0.1632, 0.0734, 0.5816]], "relaxed_in": "r²SCAN", "starting_structure": "a measured one from the Crystallography Open Database"}, "values": {"band_gap_eV": 3.75, "gap_type": "direct", "valence_top_at": "Γ", "conduction_bottom_at": "Γ", "least_direct_gap_eV": 3.75, "band_gap_with_spin_orbit_eV": 3.75}, "ground_state": {"method": "r²SCAN", "program": "dft", "energy_above_hull_meV_per_atom": 0, "band_gap_eV": 2.95, "magnetic_order": "none"}, "notes_on_the_results": {"notes": ["Spin–orbit coupling doesn't change the gap in r²SCAN on this structure, and so is taken not to change HSE06's."]}, "run_times": {"this_property": ["HSE06 single point with band energies (18 atoms, 50 k-points, bands at 2 k-points): 60 s on 16 vCPUs (AMD EPYC).", "r²SCAN+SOC single point with band energies (18 atoms, 48 k-points, with a search for the band edges): 2.8 min on 16 vCPUs (AMD EPYC).", "Together these used 61 vCPU-minutes.", "Of these, the runs added for a study of the band edges with spin–orbit coupling used 45 vCPU-minutes."]}}